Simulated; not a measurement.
{"formula": "K3AlAs2", "space_group": "P-1", "property": "point defect", "of": {"defect": "Al on As's site", "site": ["As", "2i", 0.3023, 0.6635, 0.8147]}, "method": {"name": "HSE06 supercell at one k-point, with the atoms held where r²SCAN+rVV10 left them after a search in PBEsol, and corrected for its size", "program": "VASP 6.6.1, with our DFT code for the band gap and the permittivities, and pydefect 0.10.1 for the correction"}, "caution": "Some of these results are doubtful; see the notes after them.", "values": {"stable_charges": null, "transition_levels": null}, "structure": {"cell": {"a": 8.983, "b": 12.05, "c": 15.443, "alpha": 96.96, "beta": 106.77, "gamma": 108}, "sites": [["K", "2i", 0.0122, 0.2611, 0.317], ["K", "2i", 0.0182, 0.101, 0.6941], ["K", "2i", 0.0698, 0.3923, 0.5897], ["K", "2i", 0.1531, 0.5812, 0.9757], ["K", "2i", 0.1701, 0.0747, 0.1562], ["K", "2i", 0.2157, 0.5809, 0.257], ["K", "2i", 0.3061, 0.8743, 0.9796], ["K", "2i", 0.3323, 0.7443, 0.6179], ["K", "2i", 0.3847, 0.3994, 0.8519], ["K", "2i", 0.3994, 0.8793, 0.4155], ["K", "2i", 0.4198, 0.0698, 0.7543], ["K", "2i", 0.4643, 0.4178, 0.3086], ["Al", "2i", 0.0867, 0.2318, 0.9468], ["Al", "2i", 0.1683, 0.1109, 0.5098], ["Al", "2i", 0.4173, 0.3559, 0.5088], ["Al", "2i", 0.4287, 0.2815, 0.0771], ["As", "2i", 0.1337, 0.9061, 0.54], ["As", "2i", 0.172, 0.7942, 0.1586], ["As", "2i", 0.2269, 0.373, 0.0948], ["As", "2i", 0.2775, 0.1284, 0.9315], ["As", "2i", 0.2852, 0.5112, 0.4614], ["As", "2i", 0.3023, 0.6635, 0.8147], ["As", "2i", 0.3071, 0.1582, 0.3916], ["As", "2i", 0.3661, 0.2797, 0.646]], "relaxed_in": "r²SCAN+rVV10", "starting_structure": "a measured one from the Crystallography Open Database"}, "ground_state": {"method": "r²SCAN+rVV10", "program": "our DFT code", "energy_above_hull_meV_per_atom": 0, "magnetic_order": "none"}, "notes_on_the_results": {"notes": ["Charges from +2 to −2 were calculated, in a supercell of 96 atoms whose images lie 12.6 Å apart. There, at one mean-value k-point, away from Γ, VASP relaxed 18 defect structures with PBEsol, and then, with r²SCAN+rVV10, the best at each charge that the defect held. A relaxation stops, often at its first step in the second functional, once it is predicted to gain under 4 meV more in the first or 8 meV in the second, and that gain is counted. One that runs out of steps may have up to 50 meV left. The size correction (after Kumagai and Oba) uses a static permittivity of 9.0 to 13.5 by axis. Of three sites it is on the one that is lowest at a charge of −2, by 0.99 and 1.02 eV in PBEsol. Its other charges were started only there, and on another site its levels may differ. Of the eight sites that As has, only three were calculated.", "VASP then ran HSE06 on five of the defect's structures and on the perfect cell, with the atoms held. Those are the states that were stable in r²SCAN or might become so, and the hybrid hasn't tested any other charge. The valence-band top is the perfect cell's highest level, moved by r²SCAN's step from its k-point to the true top, and the gap of 1.2 eV is HSE06's by our DFT code.", "Its levels in HSE06 aren't settled, since not every run finished soundly.", "Counting from the valence-band top, the study from r²SCAN+rVV10's energies, in the same gap, has (+1/0) at 0.13 eV; (0/−1) at 0.73 eV.", "These further numbers aren't settled. By HSE06's own states, at +1, 0, −1 and −2, (+1/0) lies 0.21 eV above the valence-band top, and (0/−1) lies 0.38 eV below the conduction-band bottom.", "Another form of this crystal is 3 meV per atom lower, so this one may be unstable to a distortion that this supercell can't hold.", "The remaining notes are on the crystal's structure and ground state.", "At its size, the gap in r²SCAN+rVV10 is typically 20 to 40% too narrow, by our tests, and can be under half the real one."], "on_the_method": {"known_error": "This sort of defect wasn't checked systematically, but donors' levels deeper than 0.1 eV were 0.3 eV from measured ones on average, and anion vacancies' 0.5 eV."}}, "run_times": {"this_property": ["Our DFT code, r²SCAN single point, 2 runs (48 atoms): 19 s (8 k-points) and 29 s (30 k-points) on 16 vCPUs.", "Our DFT code, r²SCAN single point with band energies, 3 runs (48 atoms, 18 k-points): from 20 s (bands at 7 k-points) to 2.4 min (bands at 94 k-points) on 16 vCPUs, summing to 3.6 min.", "Our DFT code, HSE06 single point (48 atoms, 4 k-points): 14 min on 32 vCPUs (Intel Xeon).", "Our DFT code, r²SCAN DFPT Γ-point phonons, permittivity and Born charges with their ground state (48 atoms, 18 k-points, further k-points of its own for the field's response): 93 min on 16 vCPUs (Intel Xeon).", "pydefect, finite-size charge corrections, 20 runs: 2 to 4 s each on 4 vCPUs (AMD EPYC), summing to 51 s.", "Its runs, timed or not, include those on the perfect crystal, and the semilocal search for the defect's structures."]}}